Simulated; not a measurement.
{"step": "SiH3CH3* → SiH2CH3* + H*", "covered_by": "F*, 12 in the cell, or 7.6 a nm²", "face": "PtSi(011)", "about": "Part of a network of reactions for the thermal atomic layer deposition of PtSi on itself. The slab was cut from the crystal at rev-vdW-DF2's lattice (a = 5.657, b = 3.626, c = 5.967 Å), and is 8.2 Å thick, with its lowest 50% of atoms held and Si outermost. In rev-vdW-DF2 it had the lowest surface energy of 37 endings of 9 low-index faces that aren't polar, each in its smallest cell, at chemical potentials midway between those of the film's equilibria with its two neighbouring solids. In rev-vdW-DF2's tests of this slab with Cl, CO and an adatom, a finer k-mesh than the energies' moved an energy of adsorption by up to 0.02 eV (1.4%), and more held layers by 0.11 eV (9.7%), where the percentages are of those energies' mean size.", "method": "Plane-wave PAW DFT in our DFT code. rev-vdW-DF2 made the structures and vibrations, from starts that learned potentials proposed, and r²SCAN+rVV10, optB88-vdW and RPBE are single points on those structures. optB88-vdW is close kin to rev-vdW-DF2, so their agreement shows little. RPBE has no dispersion, so it binds large fragments too weakly, to the slab and to each other. A star marks what is adsorbed. Energies are electronic, with no zero-point energy unless they say so. PET-MAD ran with D3 dispersion. The slab is Pt48Si48, with its lowest 48 atoms held, in a cell of 1.58 nm² by 25 Å, with a dipole correction. Its k-mesh is 2×2 shifted for structures and 2×2 shifted for energies, which are extrapolated from a Gaussian smearing of 0.2 eV. Each energy had a search for lower electronic states. rev-vdW-DF2's also tested for a magnet, and the other methods have spin only where it found one. In a bond or a structure the slab's atoms are marked (s) and the layer's (l), and z is from the slab's highest atom under the layer alone. Atoms count as bonded within 1.22 times the sum of their covalent radii plus 0.1 Å, and hollows of different stacking aren't told apart. Wavenumbers are with the slab held still, so by the reduced mass the stretch of a bond to one of its atoms is too low, by up to about half where that atom is much the lighter. The layer is held still too, so the stretch of a heavy atom's bond to one of its light atoms can be several times too low. The layer's copies are spectators, and whatever the equation names is added to them. Every structure has that same count, which stay whole on the slab but are arranged anew, and its energy is taken against the layer alone, as its own search arranged it, which needn't be the lowest way. What is added can squeeze the spectators into the rest of a small cell, which can cost more than on a wide face at this coverage. Only a metal atom that is added, bare or in a complex, may bond to spectators, and not if one of its ligands is their like. Any other bond to one counts as another species, and so as another step. Whether such a layer would form, or last at a process's temperature, isn't tested here. Each reactant and product is at its lowest found, in a cell of its own with the whole layer. But SiH3CH3* was sought by landing the free molecule, so a lower form may lie behind a barrier. A path may pass through such a form, and the values still count from the given one.", "the_layer_alone_in_rev-vdW-DF2": {"copies_by_their_bonds": {"F to 1 Si": 12}, "it_rebuilds_the_face": "It moves atoms of the slab by up to about 1.5 Å."}, "search": "The learned potential PET-MAD began 18 scans and 40 guesses with the bonds half made, tried tops in 112 further arrangements of the spectators, and refined the lowest. DFT tried 2 of its lowest paths, and a lower one may exist. Moves between sites, of the spectators too, are taken to be faster than the step.", "known_errors": ["Against 15 barriers of small molecules on Ru, Rh, Ir and NiAl, derived from measurements (three are those of functionals that match molecular beams, one of them RPBE), the mean absolute error was 0.41 eV (46% of the mean size) in rev-vdW-DF2, 0.50 (55%) in r²SCAN+rVV10, 0.35 (39%) in optB88-vdW and 0.16 (18%) in RPBE. On average rev-vdW-DF2 put the 7 from the gas 0.56 eV (77%) too low, the 5 splittings on the surface 0.29 eV (31%) too low and the 3 recombinations 0.28 eV (22%) too high. In rev-vdW-DF2, 29 differences between them of over 0.2 eV (0.87 on average) were 58% off, and 86% had the right sign. So rev-vdW-DF2 missed our pass mark (0.2 eV and 25%, with differences under 50% off and 85% right in sign). RPBE met it. Trends between faces are barely tested. No measured case had a halogen, a precursor or a large ligand, or was on Mo or a silicide.", "That check is of clean faces. Among spectators only two values were checked, water's binding among O on Ru and CO's barrier to burning among O on Rh (with 0.44 of a layer, against the measured 0.5), and the mean absolute error was 0.18 eV (20% of the mean size) in rev-vdW-DF2, 0.33 (37%) in r²SCAN+rVV10, 0.18 (21%) in optB88-vdW and 0.27 (30%) in RPBE. These are too few for a pass.", "A lower arrangement may exist. A fragment that is no step's reactant has seldom had such a start.", "Of 161 random states and tops on covered faces, a search twice as long from another seed found one lower by over 0.1 eV for 29 (18%), by 1.12 eV at most, and only a higher one for 25. It found one for 1 of the 2 that had none.", "In 14 random cases with no spin in the narrower cells, VASP's r²SCAN+rVV10 gave the saddles' heights over their two ends within 0.008 eV of this program's on average (1.0% of their mean size), and 0.04 eV at worst."], "outcome": "The top is a saddle that was converged on DFT's forces, with a negative curvature along its mode. DFT relaxations from its two sides gave the structures before and after it. Those could stop at 0.05 eV/Å, so either may be a shelf and no true minimum.", "top_above_the_reactants_eV": {"covered": {"rev-vdW-DF2": 0.73, "r²SCAN+rVV10": 0.69, "optB88-vdW": 0.74, "RPBE": 0.76, "range": "0.07 eV, 10% of their mean size (0.05 eV without RPBE)"}, "clean": {"rev-vdW-DF2": 0.35, "r²SCAN+rVV10": 0.23, "optB88-vdW": 0.45, "RPBE": 0.42}}, "top_above_the_free_molecule_eV": {"covered": {"rev-vdW-DF2": 0.24, "r²SCAN+rVV10": 0.11, "optB88-vdW": 0.18, "RPBE": 1.02, "range": "0.91 eV, 235% of their mean size (0.13 eV without RPBE)", "signs": "agree"}, "clean": {"rev-vdW-DF2": 0.04, "r²SCAN+rVV10": -0.1, "optB88-vdW": 0.06, "RPBE": 0.59}}, "top_above_the_products_eV": {"covered": {"rev-vdW-DF2": 0.79, "r²SCAN+rVV10": 0.81, "optB88-vdW": 0.73, "RPBE": 0.5, "range": "0.31 eV, 44% of their mean size (0.08 eV without RPBE)"}, "clean": {"rev-vdW-DF2": 1.7, "r²SCAN+rVV10": 1.9, "optB88-vdW": 1.74, "RPBE": 1.74}}, "reaction_energy_eV": {"covered": {"rev-vdW-DF2": -0.06, "r²SCAN+rVV10": -0.12, "optB88-vdW": 0.01, "RPBE": 0.27, "range": "0.39 eV, 339% of their mean size (0.13 eV without RPBE)", "signs": "differ, but only by RPBE's"}, "clean": {"rev-vdW-DF2": -1.36, "r²SCAN+rVV10": -1.66, "optB88-vdW": -1.3, "RPBE": -1.32}}, "rise_of_the_top_from_the_clean_face_eV": {"rev-vdW-DF2": 0.2, "r²SCAN+rVV10": 0.21, "optB88-vdW": 0.12, "RPBE": 0.43, "range": "0.31 eV, 129% of their mean size (0.09 eV without RPBE)", "signs": "agree"}, "rates": {"about": "By transition-state theory, at kT/h over the highest in free energy of the top and the two sides, with no tunnelling, diffusion or count of equivalent paths. Where two fragments meet, a constant is per site, and is to be multiplied by both coverages. The adsorbate's atoms vibrate harmonically on a rigid slab, with imaginary modes and those under 50 cm⁻¹ raised to that, which understates the entropy of what is loosely bound. They leave out the layer's own vibrations and the entropy of its arrangements.", "°C": [200, 300, 400], "forward": {"rev-vdW-DF2_zero_point_change_to_the_top_eV": -0.03, "rev-vdW-DF2_prefactor_over_the_top_at_300_°C_per_s": "1.3e+12", "log10_rate_constant_per_s": {"rev-vdW-DF2": [4.6, 5.9, 6.9], "r²SCAN+rVV10": [5.1, 6.4, 7.2], "optB88-vdW": [4.6, 5.9, 6.8], "RPBE": [4.3, 5.7, 6.7], "range": [0.8, 0.7, 0.5], "range_without_RPBE": [0.5, 0.5, 0.4]}}, "backward": {"rev-vdW-DF2_zero_point_change_to_the_top_eV": -0.05, "rev-vdW-DF2_prefactor_over_the_top_at_300_°C_per_s": "3.3e+12", "log10_rate_constant_per_s": {"rev-vdW-DF2": [4.6, 6.0, 7.0], "r²SCAN+rVV10": [4.4, 5.8, 6.8], "optB88-vdW": [5.2, 6.5, 7.4], "RPBE": [7.7, 8.6, 9.2], "range": [3.3, 2.8, 2.4], "range_without_RPBE": [0.8, 0.7, 0.6]}}, "from_the_gas": {"about": "Of an ideal gas that is trapped at every collision, and then either leaves or takes this step, on 15 sites a nm². It assumes a free way to where the path begins, which may be a ready hole in the layer, so the real chance may be orders of magnitude lower.", "collisions_per_site_and_s_at_10_Pa": [12000.0, 11000.0, 10000.0], "log10_chance_per_collision_if_the_way_in_is_free": {"rev-vdW-DF2": [-6.9, -6.3, -5.8], "r²SCAN+rVV10": [-5.5, -5.1, -4.9], "optB88-vdW": [-6.2, -5.7, -5.4], "RPBE": [-15.1, -13.1, -11.6], "range": [9.6, 8.0, 6.7], "range_without_RPBE": [1.4, 1.2, 0.9]}}}, "in_rev-vdW-DF2": {"apart": {"SiH3CH3*": "H to 1 Pt", "SiH2CH3*": "Si to 1 Pt", "H*": "H to 1 Pt"}, "along_the_path": {"before": {"eV_against_the_top_on_the_structures_mesh": -0.65, "parting_Si5–H7_Å": 1.6, "bonded": "H to 1 Pt"}, "top": {"eV_against_the_top_on_the_structures_mesh": 0.0, "parting_Si5–H7_Å": 2.37, "bonded": "Si to 1 Pt; H to 2 Pt"}, "after": {"eV_against_the_top_on_the_structures_mesh": 0.0, "parting_Si5–H7_Å": 2.46, "bonded": "Si to 1 Pt; H to 2 Pt"}}, "at_the_top": {"bonds_to_the_slab_Å": {"Si5–Pt(s)": [2.56], "H7–Pt(s)": [1.68, 1.96]}, "own_bonds_Å": {"C1–H2": 1.1, "C1–H3": 1.1, "C1–H4": 1.09, "C1–Si5": 1.87, "Si5–H6": 1.49, "Si5–H8": 1.49}, "bader_charge_e": 0.53, "bader_charges_e": {"C1": -0.73, "H2": 0.03, "H3": 0.06, "H4": 0.05, "Si5": 2.37, "H6": -0.65, "H7": 0.01, "H8": -0.61}, "work_function_eV": {"the_layer_alone": 6.58, "with_it": 6.09}, "wavenumbers_cm-1": "65 106 124 146 172 226 275 454 592 649 677 711 847 878 917 1244 1395 1407 1535 2154 2200 2951 3041 3079", "to_the_nearest_spectators_Å": ["H4–F(l) 2.30", "Si5–F(l) 2.99", "H6–F(l) 3.09"], "structure_Å": "C1 0.00 0.00 2.39; H2 -0.42 -0.54 3.26; H3 0.71 0.76 2.74; H4 -0.83 0.50 1.88; Si5 0.90 -1.30 1.39; H6 0.12 -2.58 1.39; H7 -0.08 -0.17 -0.44; H8 2.26 -1.51 1.94; Pt(s) 1.31 -0.83 -1.10; Pt(s) -0.75 1.17 -1.72; F(l) -2.76 -0.07 0.76; F(l) 2.71 -3.53 0.55; F(l) -0.30 -5.56 0.70"}}, "notes": ["SiH3CH3* is bound differently on the clean face (no bond to the slab), so the two faces' values are of unlike states.", "The two faces' tops are bound in unlike ways, so their difference includes a change of path.", "In RPBE the reactant lies above the free molecule at this structure, so barriers and rates from that state mean little there."], "doubts": ["The barrier to getting through the layer from the gas has no estimate here, and may be what limits this step.", "Some of these results are doubtful; see the notes after them."], "notes_on_the_results": {"doubts": ["SiH3CH3*, with the layer, moves an atom of the slab by about 2.13 Å, so it doesn't simply lie on the face as that was cut.", "On PET-MAD 27 of 112 starts of SiH3CH3* broke up, so it may split where it reaches the slab, as most of those starts put it in a ready hole in the layer. Its state is only the lowest that stayed whole.", "SiH2CH3*, with the layer, moves an atom of the slab by about 2.11 Å, so it doesn't simply lie on the face as that was cut.", "H*, with the layer, moves an atom of the slab by about 2.04 Å, so it doesn't simply lie on the face as that was cut.", "In rev-vdW-DF2 1 of 5 starts of H* didn't stay as they were. The lowest of those moved an atom of the surface by 2.2 Å, 0.07 eV above the given state.", "On a rigid slab the saddle has no imaginary mode, so its lowest one is left out of the rates.", "The top, with the layer, moves an atom of the slab by about 2.07 Å, so it doesn't simply lie on the face as that was cut."]}, "run_times": ["a search for a fragment's layers with the learned potential PET-MAD (120 atoms): 4,439 s on 16 vCPUs (AMD EPYC).", "anneals by molecular dynamics, and relaxations with a learned potential, and not DFT (108 atoms): 101 s on one shared H100.", "relaxations with a learned potential, and not DFT (108 atoms): 1 s on one shared H100.", "rev-vdW-DF2 relaxation of a slab in our DFT code, 5 runs (108 atoms): 119 to 209 s each on 16 vCPUs (AMD EPYC).", "rev-vdW-DF2 single point on a slab in our DFT code, with a search for lower electronic states, 5 runs (108 to 116 atoms): 42 to 528 s each on 16 vCPUs (AMD EPYC, Intel Xeon).", "a search for a fragment's poses with the learned potential PET-MAD (104 atoms): 218 s on 16 vCPUs (AMD EPYC).", "a search for a step's saddles with the learned potential PET-MAD, 2 runs (104 to 116 atoms): 1,824 to 3,451 s each on 16 vCPUs (AMD EPYC, Intel Xeon).", "a search for a fragment's poses among spectators with the learned potential PET-MAD (116 atoms): 1,200 s on 16 vCPUs (AMD EPYC).", "rev-vdW-DF2 search for a saddle and its ends in our DFT code, with the learned potential PET-MAD choosing the steps (116 atoms): 1,424 s on 16 vCPUs (Intel Xeon).", "r²SCAN+rVV10 single point on a slab in our DFT code, with a search for lower electronic states, 3 runs (108 to 116 atoms): 210 to 418 s each on 16 vCPUs (AMD EPYC, Intel Xeon).", "optB88-vdW single point on a slab in our DFT code, with a search for lower electronic states, 3 runs (108 to 116 atoms): 55 to 67 s each on 16 vCPUs (AMD EPYC, Intel Xeon).", "RPBE single point on a slab in our DFT code, with a search for lower electronic states, 3 runs (108 to 116 atoms): 44 to 87 s each on 16 vCPUs (AMD EPYC, Intel Xeon).", "rev-vdW-DF2 force constants of an adsorbate by finite differences in our DFT code, 2 runs (116 atoms): 998 to 1,555 s each on 16 vCPUs (Intel Xeon)."]}